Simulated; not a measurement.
{"formula": "LiTlZn2Br6", "space_group": "C2/c", "property": "Bader charges", "method": {"name": "r²SCAN+rVV10, with Bader's analysis of the density", "program": "our DFT code", "known_error": "In our tests on over 100 crystals, our DFT code's and VASP's mean charges of an element differed by 0.01 e in the median, and by about 0.3 e at most, in perchlorates, where our DFT code's match a calculation with all the electrons."}, "notes": ["Sites are numbered by element in the order of the structure's list, and are given only where an element's atoms differ by 0.05 e or more.", "A Bader charge is not an oxidation state: in a salt it's usually smaller, and in an alloy it also counts how the atoms share the space.", "Our own script averages the atoms' charges, and gives any maximum of the density on a bond between two like atoms of a non-metal or metalloid to those atoms.", "The values leave out spin–orbit coupling.", "The remaining notes are on the crystal's structure and ground state.", "Without spin–orbit coupling, the gap in r²SCAN+rVV10 of a halide of Tl or Pb is typically about 10% too narrow."], "caution": "The crystal's structure or ground state is in some doubt; see the notes after the results.", "values": {"mean_charges_e": {"Li": 0.9, "Tl": 0.69, "Zn": 1.05, "Br": -0.61}, "charges_of_unlike_sites_e": {"Br1": -0.64, "Br2": -0.65, "Br3": -0.55}, "mean_basin_volumes_Å3": {"Li": 4.0, "Tl": 31.1, "Zn": 14.1, "Br": 39.6}}, "structure": {"cell": {"a": 14.05, "b": 12.425, "c": 7.533, "beta": 111.96}, "sites": [["Li", "4e", 0, 0.1881, 0.25], ["Tl", "4e", 0, 0.8374, 0.25], ["Zn", "8f", 0.1939, 0.4334, 0.7017], ["Br", "8f", 0.1221, 0.0561, 0.1686], ["Br", "8f", 0.1333, 0.2686, 0.536], ["Br", "8f", 0.1323, 0.4208, 0.9693]], "relaxed_in": "r²SCAN+rVV10", "starting_structure": "a calculated one from the Alexandria database"}, "ground_state": {"method": "r²SCAN+rVV10", "program": "our DFT code", "energy_above_hull_meV_per_atom": 60, "magnetic_order": "none"}, "notes_on_the_results": {"notes": ["The remaining notes are on the crystal's structure and ground state.", "The crystal's relaxation moved far from the starting structure."]}, "run_times": {"this_property": ["Our DFT code, r²SCAN+rVV10 single point with Bader charges (20 atoms, 75 k-points): 24 s on 16 vCPUs (Intel Xeon)."]}}